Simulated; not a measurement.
{"material": "amorphous Ti₆₁Sc₃₉ oxide", "family": "amorphous high-κ oxides", "design": {"base": "Ti", "second": "Sc", "second_percent": 39, "third": null, "third_percent": 0, "fourth": null, "fourth_percent": 0, "nitrogen": 0}, "nominal_atomic_percent": {"O": 64.35, "Sc": 13.9, "Ti": 21.75}, "method": "One cell of this glass, which learned potentials quenched from the melt and DFT then relaxed. One cell's values scatter about the glass's. Springs kept the hot anions from pairing. So fast a quench leaves more disorder than a real glass has, and the composition may really crystallise or unmix. VASP then calculated the cells in r²SCAN+rVV10 at one k-point, without spin. A cell counts as relaxed if no force is over 0.15 eV/Å. A learned potential proposes how the ions follow a strain or a field, and directions in which it slides are pinned. That can leave one cell's modulus a fifth too high. The moduli are Voigt's averages, an upper bound. Neighbours are counted within 1.32 times the cation's usual distance to its three nearest anions, and their means are over the cations. The mean bond length averages each kind of bond's median. The formation energy is from the elements' crystals and molecules, whose runs had their own cutoff and k-meshes, with no correction. The electrons' responses are plain r²SCAN's. The spectrum is of independent electrons on a finer mesh, with the empty bands raised by HSE06's shift. Tauc's line is fitted where α is 30,000 to 200,000 per cm, and no gap is given where it ends well below the cells' lowest transitions. The index is at 633 nm, from ε∞ in a finite field, with that spectrum's dispersion.", "check_against_measurements": {"summary": "Against measurements on dense films and bulk glasses of oxides and oxynitrides, this method's mean error, and its root-mean-square error in a change, were: density 1% low and 5% (45 cases); Young's modulus 18% low and 21% (29 cases); index 1% high and 3% (34 cases); dielectric constant κ 3% low and 37% (76 cases); Tauc gap 13% low and 23% (31 cases, and 1 with no value). Over amorphous materials of all sorts, they were 1% high and 2% for 50 bond lengths, and 1% high and 13% for 53 coordination numbers. No formation energy or thermal conductivity was compared.", "properties": {"density": {"bar": "met", "least_change_taken_as_resolved": "12%"}, "Young's modulus": {"bar": "missed, with an error in a change of 21% (23% among films), against a bar of 11% and 64% for predicting no change", "least_change_taken_as_resolved": "26%"}, "refractive index": {"bar": "missed, with an error in a change of 4.1% among films, against a bar of 3.5% and 19% for predicting no change", "least_change_taken_as_resolved": "7%"}, "dielectric constant κ": {"bar": "missed, with an error in a change of 37% (45% among films), against a bar of 15% and 90% for predicting no change", "least_change_taken_as_resolved": "57%"}, "Tauc gap": {"bar": "missed, with an error in a change of 23%, against a bar of 9% and 39% for predicting no change", "least_change_taken_as_resolved": "26%"}, "mean bond length": {"bar": "missed, with an error in a change of 2.7% among films, against a bar of 2% and 22% for predicting no change", "least_change_taken_as_resolved": "4%"}, "mean coordination number": {"bar": "missed, with an error in a change of 13% (15% among films), against a bar of 10% and 69% for predicting no change", "least_change_taken_as_resolved": "17%"}}}, "atoms_in_the_cell": {"O": 65, "Sc": 14, "Ti": 22}, "density_g_per_cm3": 3.849, "youngs_modulus_gpa": 119.172, "mean_coordination": 5.833, "mean_bond_length_angstrom": 2.004, "formation_energy_ev_per_atom": -3.489, "bulk_modulus_gpa": 100.533, "shear_modulus_gpa": 45.75, "failures": [], "structure_from_the_learned_potential": {"cubic_cell_side_angstrom": 10.559, "positions_angstrom": {"O": [[2.783, 8.042, 5.041], [8.625, 8.353, 3.575], [8.393, 2.885, 1.711], [6.589, 1.05, 2.15], [10.503, 6.138, 8.627], [6.802, 2.778, 4.444], [0.765, 7.687, 0.691], [2.872, 10.459, 6.204], [1.856, 10.201, 0.438], [7.482, 10.35, 10.235], [2.139, 2.557, 6.0], [1.236, 0.156, 8.463], [6.352, 3.005, 7.035], [5.267, 6.759, 0.917], [3.906, 6.458, 3.068], [1.998, 0.663, 2.687], [10.471, 3.551, 4.084], [5.037, 9.169, 0.993], [4.894, 8.16, 6.467], [4.472, 0.486, 10.062], [6.16, 2.252, 9.649], [10.522, 6.324, 3.06], [9.623, 1.536, 10.23], [1.459, 8.114, 7.531], [9.37, 9.322, 1.063], [4.537, 10.012, 3.636], [0.667, 9.018, 3.405], [4.301, 4.423, 4.556], [5.876, 7.833, 3.905], [8.122, 7.166, 0.066], [0.34, 1.112, 4.781], [1.837, 4.533, 9.291], [3.526, 9.079, 8.644], [8.489, 7.562, 8.171], [2.811, 6.87, 9.726], [3.296, 5.32, 6.839], [8.77, 2.786, 6.094], [0.435, 4.488, 6.382], [7.436, 8.231, 5.939], [5.219, 6.396, 8.509], [1.844, 5.591, 4.544], [6.205, 6.042, 5.778], [7.428, 4.76, 10.345], [2.172, 5.425, 1.536], [2.393, 3.169, 3.49], [3.813, 2.374, 1.244], [5.856, 0.36, 6.754], [8.511, 5.458, 4.736], [10.015, 0.688, 2.483], [9.932, 9.358, 9.049], [3.293, 2.138, 8.465], [0.342, 2.238, 7.705], [6.433, 8.697, 8.776], [7.608, 5.397, 7.768], [7.643, 6.267, 2.503], [2.899, 8.704, 2.327], [4.482, 4.22, 9.572], [9.992, 5.328, 0.507], [9.419, 3.898, 9.092], [7.681, 0.245, 4.889], [10.235, 7.02, 5.739], [8.232, 0.829, 7.817], [10.0, 9.651, 6.338], [0.565, 2.981, 1.353], [5.747, 4.169, 2.019]], "Sc": [[3.685, 4.291, 2.46], [7.234, 4.285, 5.778], [3.694, 0.185, 1.404], [9.558, 10.037, 4.448], [2.562, 9.919, 4.173], [8.383, 0.678, 1.213], [1.604, 8.903, 9.475], [5.954, 9.62, 5.143], [6.144, 0.331, 8.82], [6.345, 4.03, 8.747], [1.887, 7.073, 3.097], [4.357, 6.544, 5.078], [4.791, 8.019, 9.834], [9.325, 7.348, 1.814]], "Ti": [[2.201, 1.32, 7.411], [8.755, 5.843, 9.268], [3.106, 8.756, 6.856], [9.937, 0.747, 8.626], [0.897, 2.228, 3.019], [0.609, 9.909, 1.776], [6.609, 5.63, 1.2], [4.33, 2.308, 10.065], [9.638, 3.433, 0.484], [7.307, 1.455, 6.267], [0.399, 4.316, 8.19], [10.18, 8.092, 7.14], [6.781, 2.701, 2.677], [3.529, 5.475, 8.644], [6.645, 7.221, 7.326], [2.708, 4.164, 5.315], [4.664, 8.149, 2.447], [10.509, 2.621, 5.731], [8.278, 8.804, 9.734], [1.279, 5.982, 0.146], [10.412, 5.505, 4.666], [7.592, 7.11, 4.377]]}}, "structure_relaxed_by_dft": {"cubic_cell_side_angstrom": 10.551, "positions_angstrom": {"O": [[2.791, 8.035, 5.034], [8.618, 8.348, 3.577], [8.383, 2.886, 1.716], [6.592, 1.047, 2.14], [10.499, 6.137, 8.598], [6.807, 2.765, 4.451], [0.773, 7.689, 0.71], [2.87, 10.439, 6.21], [1.847, 10.209, 0.432], [7.469, 10.343, 10.226], [2.126, 2.564, 6.008], [1.235, 0.166, 8.459], [6.343, 3.006, 7.033], [5.269, 6.742, 0.912], [3.894, 6.477, 3.056], [2.001, 0.661, 2.688], [10.466, 3.546, 4.078], [5.004, 9.155, 0.977], [4.905, 8.144, 6.47], [4.466, 0.489, 10.06], [6.149, 2.251, 9.636], [10.521, 6.323, 3.057], [9.607, 1.547, 10.211], [1.456, 8.119, 7.528], [9.353, 9.313, 1.062], [4.529, 9.99, 3.638], [0.663, 9.01, 3.419], [4.312, 4.434, 4.533], [5.876, 7.829, 3.9], [8.132, 7.157, 0.068], [0.363, 1.105, 4.783], [1.831, 4.53, 9.294], [3.531, 9.072, 8.641], [8.486, 7.559, 8.171], [2.805, 6.866, 9.715], [3.294, 5.314, 6.825], [8.761, 2.772, 6.093], [0.412, 4.485, 6.37], [7.442, 8.217, 5.94], [5.206, 6.377, 8.489], [1.853, 5.579, 4.531], [6.211, 6.036, 5.752], [7.431, 4.755, 10.33], [2.168, 5.419, 1.536], [2.398, 3.164, 3.484], [3.801, 2.373, 1.251], [5.843, 0.355, 6.749], [8.515, 5.446, 4.734], [10.013, 0.682, 2.486], [9.936, 9.348, 9.051], [3.293, 2.146, 8.457], [0.33, 2.232, 7.698], [6.423, 8.681, 8.77], [7.597, 5.399, 7.764], [7.648, 6.258, 2.504], [2.88, 8.726, 2.333], [4.471, 4.221, 9.581], [9.99, 5.329, 0.488], [9.41, 3.903, 9.071], [7.672, 0.231, 4.889], [10.24, 7.015, 5.734], [8.221, 0.824, 7.805], [9.991, 9.66, 6.353], [0.551, 2.973, 1.355], [5.744, 4.167, 2.019]], "Sc": [[3.684, 4.305, 2.455], [7.225, 4.284, 5.777], [3.682, 0.195, 1.406], [9.552, 10.018, 4.45], [2.554, 9.927, 4.189], [8.381, 0.674, 1.205], [1.606, 8.905, 9.471], [5.952, 9.602, 5.143], [6.123, 0.332, 8.819], [6.326, 4.034, 8.746], [1.883, 7.084, 3.097], [4.355, 6.542, 5.072], [4.791, 7.986, 9.826], [9.327, 7.352, 1.817]], "Ti": [[2.202, 1.319, 7.404], [8.757, 5.847, 9.254], [3.114, 8.739, 6.858], [9.923, 0.739, 8.606], [0.89, 2.22, 3.017], [0.623, 9.894, 1.778], [6.61, 5.619, 1.199], [4.321, 2.308, 10.064], [9.625, 3.429, 0.475], [7.285, 1.456, 6.256], [0.402, 4.306, 8.176], [10.17, 8.085, 7.135], [6.777, 2.696, 2.677], [3.517, 5.465, 8.632], [6.641, 7.224, 7.32], [2.717, 4.147, 5.287], [4.651, 8.164, 2.456], [10.495, 2.613, 5.728], [8.277, 8.796, 9.735], [1.28, 5.977, 0.143], [10.407, 5.492, 4.661], [7.584, 7.09, 4.368]]}}, "run_times": ["melt and quench on the learned potential PET-MAD-S 1.6 (with VASP's single points, to correct its pressure), 6 runs (101 atoms): 3,259 to 14,993 s each on 4 vCPUs (AMD EPYC, Intel Xeon).", "r²SCAN+rVV10 relaxation in VASP, 6 runs (101 atoms): 520 to 1,389 s each on 16 vCPUs (AMD EPYC, Intel Xeon).", "r²SCAN response to a field in VASP, 4 runs (101 atoms): 1,087 to 2,638 s each on 16 vCPUs (AMD EPYC, Intel Xeon).", "r²SCAN+rVV10 force constants in VASP, 4 runs (101 atoms): 534 to 1,621 s each on 16 vCPUs (AMD EPYC, Intel Xeon).", "r²SCAN+rVV10 elastic constants in VASP, 6 runs (101 atoms): 1,358 to 3,531 s each on 16 vCPUs (AMD EPYC, Intel Xeon).", "HSE06 levels in VASP, 4 runs (101 atoms): 304 to 532 s each on 16 vCPUs (AMD EPYC, Intel Xeon).", "r²SCAN optical spectrum in VASP, 4 runs (101 atoms): 606 to 1,272 s each on 16 vCPUs (AMD EPYC, Intel Xeon)."]}